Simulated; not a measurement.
{"formula": "EuHg2In", "space_group": "Fm-3m", "property": "relaxed structure and formation energy", "method": {"name": "r²SCAN", "program": "our DFT code", "known_error": "On alloys and other crystals with few anions or none in our tests, it missed measured formation enthalpies by 0.05 eV per atom and volumes by 1.5% on average. Its competing phases and elements may have used any of our builds. Put on one zero, their energies agreed within 0.13 meV per atom in nine of ten, but about one magnetic run in fifty ended in another state."}, "notes": ["A learned potential took the relaxation's first steps, and DFT finished it. No distortion of lower symmetry was looked for, except any that an order of spins or orbitals brings, so the crystal may be unstable against one.", "The values with spin–orbit coupling rest on a further run, with no atom moved and the spins started along c. All the others leave it out. In our tests on six compounds, our DFT code and VASP differed by 0.01 eV per atom on average in the coupling's effect on the formation energy.", "The hull is built from a list of measured and predicted phases of these elements, in the same method. Most of those were relaxed by a learned potential and then loosely by DFT, which in a few left the potential's cell as it was.", "The states at the Fermi level are averaged over about 0.1 eV.", "Our list of phases has no other structure of this formula, so none was compared.", "The relaxed crystal is itself among the listed phases, one from the Materials Project.", "r²SCAN puts Eu's filled 4f levels too high, which narrows the gap of a compound of divalent Eu or closes it, and its volume can be 5% too small.", "r²SCAN can choose the wrong magnetic order in a metal."], "structure": {"cell": {"a": 7.392}, "sites": [["Eu", "4a", 0, 0, 0], ["Hg", "8c", 0.25, 0.25, 0.25], ["In", "4b", 0.5, 0.5, 0.5]], "relaxed_in": "r²SCAN", "before_relaxation": {"source": "a calculated one from the Materials Project", "space_group": "Fm-3m", "cell": {"a": 7.411}, "sites": [["Eu", "4a", 0, 0, 0], ["Hg", "8c", 0.25, 0.25, 0.25], ["In", "4b", 0.5, 0.5, 0.5]]}}, "values": {"formation_energy_eV_per_atom": -0.504, "energy_above_hull_meV_per_atom": 0, "cohesive_energy_eV_per_atom": 1.88, "band_gap_eV": 0.0, "states_at_fermi_level_per_eV_per_atom": 0.47, "unenhanced_sommerfeld_coefficient_mJ_per_K2_per_mol_of_atoms": 1.1, "density_g_per_cm3": 10.98, "volume_Å3_per_atom": 25.25, "magnetic_order": "antiferromagnetic", "kind_of_order_is_decided_in_this_method": true, "net_moment_μB_per_formula_unit": 0.0, "formation_energy_with_spin_orbit_eV_per_atom": -0.542, "band_gap_with_spin_orbit_eV": 0.0, "states_at_fermi_level_with_spin_orbit_per_eV_per_atom": 0.54, "dimensions_of_bonding": 3, "is_polar": false, "nearest_neighbours_Å": {"Eu–Hg": 3.2, "Hg–In": 3.2}, "neighbours": {"Eu": "8 Hg at 3.20 Å and 6 In at 3.70 Å", "Hg": "4 Eu at 3.20 Å and 4 In at 3.20 Å", "In": "8 Hg at 3.20 Å and 6 Eu at 3.70 Å"}, "shortest_distances_of_other_pairs_Å": {"Hg–Hg": 3.7}, "lowest_mixture_of_other_formulas": [{"formula": "EuHg5", "space_group": "C2/m", "share_of_atoms": 0.375, "formation_energy_eV_per_atom": -0.33, "structure_is_by_analogy": true}, {"formula": "EuIn2", "space_group": "P6_3/mmc", "share_of_atoms": 0.375, "formation_energy_eV_per_atom": -0.647, "structure_is_from": "the Materials Project"}, {"formula": "EuHg3", "space_group": "P6_3/mmc", "share_of_atoms": 0.25, "formation_energy_eV_per_atom": -0.475, "structure_is_from": "the Materials Project"}], "energy_above_that_mixture_meV_per_atom": -19}, "notes_on_the_results": {"notes": ["The formation energy is relative to distorted bcc Eu (antiferromagnetic in r²SCAN), solid Hg and tetragonal In."]}, "run_times": {"relaxation_and_ground_state": ["The learned potential PET-OMat, first guess at the structure, which DFT may not use (4 atoms): 10 s on 4 vCPUs (Intel Xeon).", "Our DFT code, r²SCAN single point, 6 runs (spin-polarised): from 6 s (4 atoms, 5×5×5 k-mesh) to 17 s (8 atoms, 256 k-points, light settings) on 4 vCPUs (Intel Xeon), summing to 60 s.", "Our DFT code, r²SCAN single point, 2 runs (spin-polarised): 17 s (16 atoms, 128 k-points, light settings) and 29 s (8 atoms, 1,372 k-points) on 16 vCPUs (Intel Xeon).", "Our DFT code, r²SCAN relaxation (4 atoms, 7×7×7 k-mesh, spin-polarised, 4 steps): 17 s on 4 vCPUs (Intel Xeon).", "Our DFT code, r²SCAN relaxation, 2 runs (4 atoms, spin-polarised, 4 steps): 11 s (13×13×13 k-mesh) and 16 s (14×14×14 k-mesh) on 16 vCPUs (Intel Xeon).", "Our DFT code, r²SCAN single point with band energies (8 atoms, 1,372 k-points, bands at 150 k-points, spin-polarised): 26 s on 16 vCPUs (Intel Xeon).", "Our DFT code, r²SCAN single point with density of states (8 atoms, 108 k-points, 864-point k-mesh for the density of states, spin-polarised): 18 s on 16 vCPUs (Intel Xeon).", "Our DFT code, r²SCAN+SOC single point with density of states (8 atoms, 108 k-points, 864-point k-mesh for the density of states): 76 s on 16 vCPUs (Intel Xeon).", "Together these used 57 vCPU-minutes."]}}